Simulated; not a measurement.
{"formula": "ZnPt(CN)4", "space_group": "P4_2/mcm", "property": "refractive index and optical absorption", "method": {"name": "r²SCAN with spin–orbit coupling, by independent particles, with the shift that would give HSE06's gap without the coupling, and without excitons, local fields or phonons", "program": "dft", "known_error": "In our tests it missed 15 measured gaps of compounds of Tl, Pb or Bi by 0.4 eV on average, mostly too low, and eight refractive indices were 4% too high."}, "notes": ["Each transition is smeared by 0.1 eV, which limits how well an onset is placed.", "The onsets share the error of HSE06's gap. In our tests on nine compounds of Pd, Pt or Ir without moments, none an oxide, fluoride or chloride, HSE06 missed the measured gap by 0.3 eV on average, either way.", "The remaining notes are on the crystal's structure and ground state.", "The gap in r²SCAN is typically 20 to 30% too narrow, by our tests.", "With spin–orbit coupling a gap in r²SCAN is usually too narrow, so it needn't be nearer the real one than the gap without."], "structure": {"cell": {"a": 5.357, "c": 13.429}, "sites": [["Zn", "2b", 0, 0, 0.25], ["Pt", "2c", 0.5, 0.5, 0], ["C", "8o", 0.3154, 0.3154, 0.1033], ["N", "8o", 0.2055, 0.2055, 0.1631]], "relaxed_in": "r²SCAN", "starting_structure": "a measured one from the Crystallography Open Database"}, "values": {"refractive_index_at_long_wavelengths": 1.7, "electronic_permittivity": 2.89, "refractive_index_at_589_nm": 1.73, "refractive_index_at_589_nm_by_polarisation": {"across c": 1.68, "along c": 1.83}, "birefringence_at_long_wavelengths": 0.138, "birefringence_at_589_nm": 0.147, "abbe_number": 30, "onset_of_direct_absorption_at_1_per_μm_eV": 5.25, "onset_above_band_gap_eV": 0.05, "onset_of_direct_absorption_at_10_per_μm_eV": 5.25, "direct_absorption_at_589_nm_per_μm": 0, "efficiency_of_an_ideal_solar_cell_0.5_μm_thick_by_direct_absorption_percent": 0.0}, "ground_state": {"method": "r²SCAN", "program": "dft", "energy_above_hull_meV_per_atom": 225, "magnetic_order": "none"}, "notes_on_the_results": {"notes": ["Every transition is moved up by 1.05 eV, which without the coupling would make the least direct gap 5.58 eV, as in HSE06. The coupling narrows r²SCAN's least direct gap by 0.33 eV, to 4.20 eV, which the shift makes 5.25 eV. It narrows r²SCAN's band gap by 0.32 eV, and the same change turns the 5.52 eV in HSE06 into 5.20 eV.", "Up to 12 eV, the mean ε₂, smoothed, has peaks of 3.5 at 5.7 eV, 3.5 at 6.4 eV and 4.5 at 8.8 eV.", "Without the coupling, by the same functional and shift, absorption would reach 1 per μm at 5.58 eV, which is 0.06 eV above its band gap of 5.52 eV; the index at 589 nm would be 1.73; the Abbe number would be 31.0; a film's efficiency would be 0.0%."]}, "run_times": {"this_property": ["r²SCAN single point (20 atoms, 32 k-points): 7 s on 4 vCPUs (AMD EPYC).", "HSE06 single point with band energies (20 atoms, 16 k-points, bands at 3 k-points): 13 s on 16 vCPUs (AMD EPYC).", "r²SCAN+SOC single point with band energies (20 atoms, 32 k-points, with a search for the band edges over many further k-points): 14 s on 16 vCPUs (AMD EPYC).", "r²SCAN+SOC single point with independent-particle optics (20 atoms, 36 k-points, 2,304-point k-mesh for the optics, 170 empty bands): 24 min on 32 vCPUs (AMD EPYC).", "r²SCAN single point with independent-particle optics (20 atoms, 36 k-points, 2,304-point k-mesh for the optics, 85 empty bands): 2.4 min on 16 vCPUs (AMD EPYC).", "r²SCAN single point with independent-particle optics (20 atoms, 64 k-points, 85 empty bands): 5.4 min on 4 vCPUs (AMD EPYC).", "Together these used 14 vCPU-hours."]}}